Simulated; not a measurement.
{"formula": "CdGeP2", "space_group": "I-42d", "property": "barrier to an ion's migration", "of": {"ion": "Cd", "charge": 2, "mechanism": "interstitial", "path": "the easiest that leads in all three directions"}, "method": {"name": "r²SCAN in a supercell, on paths from nudged elastic bands in the learned potential PET-MAD", "program": "The DFT code, with UPET 0.3.1 and ASE 3.30 for the paths", "known_error": "For insulators' own interstitials we have compared only four barriers with measurements, and plain r²SCAN was 0.2 to 0.4 eV too low for F in three fluorites, and 0.06 for Ag in AgBr."}, "notes": ["The barrier is the least energy, above the lowest form of one isolated interstitial, at which the hops that were found join into one network in three directions. The energy to make the interstitial, its binding to other defects, and zero-point motion are left out.", "The supercell has 64 atoms and repeats every 11.5 Å, with the crystal's lattice held. The interstitial is made by adding Cd²⁺, against a uniform background charge, so no polaron goes with it.", "The potential's own values, the hops' lengths and the size corrections come from structures that the learned potential PET-MAD relaxed and DFT didn't. The potential was trained on r²SCAN, and has no notion of charge.", "Each energy has its own size correction, for the strain between the defect and its periodic copies, which the potential finds in a cell of 320 atoms.", "The limiting hop is that of DFT's path, and needn't be the one that sets the potential's own barrier.", "Fixed settings of the search for hops, unless a run says otherwise: BFGS relaxes the defect's forms to 0.015 eV/Å or for 150 steps, whichever comes first. A band starts with 5 to 9 images between its ends, and has springs of 1 eV/Å² and the improved tangent. FIRE moves it to 0.3 eV/Å or for 25 steps, and then, with its top image climbing and looser limits for the others, to 0.04 eV/Å or for 80 steps. A band that passes a resting place is split there. A top image that hasn't settled is then moved on its own, by BFGS. A hop is given up if its ends relax to other places, if over 0.12 eV/Å is left on its top image, or if an atom jumps over 2.2 Å between images. In a larger cell BFGS relaxes each form and saddle to 0.01 eV/Å or for 110 steps, with a saddle kept from moving along its band. Any band still running 120 minutes into the search is stopped, and so is any relaxation at 180 minutes.", "Fixed settings of DFT's correction of a hop: it takes up to 10 quasi-Newton steps, which start from the potential's force constants and move no atom over 0.2 Å. They end once the next is predicted to change the energy by under 0.02 eV, or 0.06 after the last that is allowed, and that change is added. A saddle whose first forces reach 0.15 eV/Å (rms) is also tested by a step off it, if any step is left.", "The remaining notes are on the crystal's structure and ground state.", "The gap in r²SCAN is typically 20 to 30% too narrow, by our tests."], "caution": "Some of these results are doubtful; see the notes after them.", "values": {"barrier_in_all_three_directions_eV": 0.29, "hops_calculated_in_DFT": [{"between": "form A and form C", "length_Å": 2.04, "saddle_above_the_lowest_form_eV": 0.22}, {"between": "form A and form B", "atoms_move_by_Å": [1.5, 1.21], "saddle_above_the_lowest_form_eV": 0.26}, {"between": "form C and form B", "length_Å": 1.21, "saddle_above_the_lowest_form_eV": 0.26}, {"between": "form C and form B", "atoms_move_by_Å": [1.72, 1.11], "saddle_above_the_lowest_form_eV": 0.29}, {"between": "form A and form B", "atoms_move_by_Å": [1.81, 1.72], "saddle_above_the_lowest_form_eV": 0.3}], "energy_above_the_lowest_form_eV": {"form A": 0.0, "form C": 0.2, "form B": 0.26}, "neighbours_of_the_ion_that_moves_farthest": {"at_the_limiting_saddle": "3 P at 2.43 to 2.68 Å and 2 Ge at 3.20 to 3.53 Å", "nearest_other_atom_there": "Cd at 2.69 Å", "nearest_P_there_had_they_not_moved": "2.18 to 2.60 Å", "nearest_P_when_it_is_on_its_lattice_site": "4 at 2.56 Å"}, "size_correction_in_the_barrier_eV": 0.02, "by_the_learned_potential_alone": {"barrier_in_all_three_directions_eV": 0.28, "energies_along_the_limiting_hop_without_size_correction_eV": [0.2, 0.23, 0.26, 0.27, 0.24, 0.21, 0.19], "limiting_hop_bows_by_Å": 0.0}}, "structure": {"cell": {"a": 5.762, "c": 10.826}, "sites": [["Cd", "4a", 0, 0, 0], ["Ge", "4b", 0, 0, 0.5], ["P", "8d", 0.2836, 0.25, 0.125]], "relaxed_in": "r²SCAN", "starting_structure": "a measured one from the Crystallography Open Database"}, "ground_state": {"method": "r²SCAN", "program": "dft", "energy_above_hull_meV_per_atom": 0, "magnetic_order": "none"}, "notes_on_the_results": {"notes": ["As the potential relaxes it, without DFT, the interstitial can rest in several forms. Form A is at (0.00, 0.00, 0.22), with 4 P at 2.53 to 2.57 Å and 3 Ge at 3.06 to 3.16 Å. Form B, which is 0.22 eV higher, is a pair of Cd atoms 2.73 Å apart, in place of one on a site of Cd. Form C, which is 0.22 eV higher, is at (0.25, 0.32, 0.38), with 5 P at 2.69 to 2.92 Å, 2 Ge at 2.89 Å and 2 Cd at 2.68 Å.", "For the interstitial, DFT's energy is that of a structure which the potential relaxed and DFT didn't, since DFT's forces on it were already small.", "On the potential's interstitial and saddle, r²SCAN found forces of 0.07 eV/Å (rms). Relaxing the saddle in r²SCAN moved atoms by up to 0.10 Å. That took 1 step for the saddle.", "The easiest path, which crosses the crystal along a, or along a like direction in a separate row, takes 0.22 eV, by a calculation that rests partly on structures which only the potential relaxed.", "In the supercell the potential has 0.21 eV for the saddle that limits its own easiest path, and on the same structures, with no atom moved, a second potential, PET-OMat, has 0.22 eV.", "The search follows a limited number of forms and hops, and can miss a lower path. Of 13 candidate hops, 8 were followed to a saddle, and 1 of those proved to be several hops in a row."]}, "run_times": {"this_property": ["The learned potential PET-MAD, relaxations and nudged elastic bands for an interstitial's hops (65 atoms, at least 8 paths, minima and saddles relaxed again with 321 atoms): 5.0 min on 16 vCPUs (Intel Xeon).", "The learned potential PET-MAD, finite-difference Hessian to precondition DFT's steps, 8 runs (65 atoms): 38 to 45 s each on 4 vCPUs (AMD EPYC), summing to 5.5 min.", "r²SCAN single point, 15 runs (65 atoms, 1 k-point, charged cell): 17 to 32 s each on 4 vCPUs (AMD EPYC), summing to 5.7 min.", "Together these used 2.1 vCPU-hours."]}}